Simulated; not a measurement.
{"formula": "RbGaPaBr6", "space_group": "P-31c", "property": "effective masses", "method": {"name": "r²SCAN+rVV10 without spin–orbit coupling or phonons, as the bare bands' conductivity masses, averaged over each edge's carriers at 300 K", "program": "The DFT code and BoltzTraP2 26.3.1"}, "notes": ["A carrier's mass is the harmonic mean over directions.", "The distance to the next band is the least at one k-point, among the states within 0.1 eV of the edge.", "A density-of-states mass is that of one band with both spins which would hold as many carriers.", "The moments are held in their order, which a real crystal may have lost at 300 K. Another order, even of nearly the same energy, can halve or double a heavy mass.", "Values are capped at 50 mₑ. A heavier mass is only rough, and the interpolation's noise can make it far too light.", "In reality an actinide's 5f bands are much changed by spin–orbit coupling and by correlation, which are left out, so the figures for any edge that is made of them are only a rough guide.", "Coordinates of k are in the reciprocal axes of the conventional cell.", "The remaining notes are on the crystal's structure and ground state.", "Few compounds of Pa have been made, so a missing competing phase is likelier than usual.", "A partly filled 5f shell has several states in r²SCAN, and a calculation can end in one that is up to 0.1 eV per atom above the lowest, with another gap and another ranking of the magnetic orders.", "r²SCAN puts the filled 5f levels of protactinium too high and the empty ones too low, so the real gap may be much wider than r²SCAN's, as it was by 1.5 to 2 eV in our tests of three dioxides.", "With spin–orbit coupling a gap in r²SCAN+rVV10 is usually too narrow, so it needn't be nearer the real one than the gap without.", "r²SCAN+rVV10 can choose the wrong magnetic order, or give one to a crystal that really has none."], "caution": "Some of these results are doubtful; see the notes after them.", "values": {"electron_mass_mₑ": "over 50", "electron_masses_by_direction_mₑ": {"in the ab plane": "over 50", "along c": "over 50"}, "electron_density_of_states_mass_mₑ": 23, "effective_density_of_conduction_states_at_300_K_per_cm3": 2.8e+21, "conduction_bottom_at": "near k = (0.64, −0.32, 0.49)", "distance_to_the_next_conduction_band_of_its_spin_eV": 0.0, "distance_to_the_conduction_bottom_of_the_other_spin_eV": 0.4, "hole_mass_mₑ": "over 50", "hole_masses_by_direction_mₑ": {"in the ab plane": "over 50", "along c": "over 50"}, "hole_density_of_states_mass_mₑ": 22, "effective_density_of_valence_states_at_300_K_per_cm3": 2.6e+21, "valence_top_at": "Γ", "distance_to_the_next_valence_band_of_its_spin_eV": 0.0, "distance_to_the_valence_top_of_the_other_spin_eV": 1.44}, "structure": {"cell": {"a": 7.765, "c": 13.444}, "sites": [["Rb", "2b", 0, 0, 0], ["Ga", "2c", "1/3", "2/3", 0.25], ["Pa", "2d", "2/3", "1/3", 0.25], ["Br", "12i", 0.0255, 0.3832, 0.6305]], "relaxed_in": "r²SCAN+rVV10", "starting_structure": "a calculated one from the Alexandria database"}, "ground_state": {"method": "r²SCAN+rVV10", "program": "dft", "energy_above_hull_meV_per_atom": 61, "magnetic_order": "ferromagnetic", "kind_of_order_is_decided_in_this_method": false}, "notes_on_the_results": {"notes": ["Electrons, whose edge lies at a point near k = (0.64, −0.32, 0.49): 140 mₑ in the ab plane and 85 along c, with a harmonic mean of 120. Their density-of-states mass, that of one band with both spins which would hold as many carriers as all their valleys do, is 23.4 mₑ. At the edge's own wavevector, the next band of its spin lies 0.03 eV higher. Among the states within 0.1 eV of the edge, that vertical distance falls to zero. The other spin's edge lies about 0.40 eV higher.", "The valence band comes within 0.02 eV of its top at a point near k = (0.64, −0.32, 0.49) too.", "Holes, whose edge lies at Γ: 21000 mₑ in the ab plane and 14000 along c, with a harmonic mean of 18000. Their band comes within 0.02 eV of that edge at a point near k = (0.64, −0.32, 0.49), where the gap counts as direct. Their density-of-states mass, that of one band with both spins which would hold as many carriers as all their valleys do, is 21.8 mₑ. Two bands of one spin meet at the edge, to within 5 meV. The other spin's edge lies about 1.44 eV lower.", "HSE06 puts the conduction bottom at M, so the electrons' masses may differ from these.", "HSE06 puts the valence top at M, so the holes' masses may differ from these.", "The gap of these bands, 1.28 eV, is well under HSE06's, 3.40, so their edges may be other states than the real ones, or have other shapes.", "The interpolation failed our checks on a uniform k-mesh of 75 points, so these masses are from one of 600, with any finer points near the band edges.", "A check of the slopes at some points suggests that the interpolation makes the holes about 7% too light.", "The remaining notes are on the crystal's structure and ground state.", "The ground state's moments on protactinium are the spins alone, without the orbital moments that spin–orbit coupling brings. The real moments on protactinium, and their order, may be quite different, or they may vanish.", "The magnetic order is undecided, since the lowest states are too close to rank with confidence. The spins lie 7.8 Å or more apart and hardly couple, so they would be paramagnetic at all but the lowest temperatures."], "on_the_method": {"known_error": "We have no test on magnets or on bands as narrow as its electrons' and holes', whose masses depend strongly on the functional, and whose real carriers often hop as small polarons."}}, "run_times": {"this_property": ["r²SCAN+rVV10 single point with band energies, 16 runs (18 atoms, 75 k-points, spin-polarised): from 14 s (bands at 1 k-point) to 3.5 min (bands at 320 k-points) on 16 vCPUs (Intel Xeon), summing to 22 min.", "BoltzTraP2, band interpolation and Boltzmann transport, 3 runs (18 atoms, 20 bands): from 3 s (40 irreducible k-points) to 7 s (497 irreducible k-points) on 4 vCPUs, summing to 14 s.", "Together these used 5.9 vCPU-hours."]}}